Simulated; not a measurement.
{"formula": "Ba2FeO4", "space_group": "P2_1/c", "property": "lattice thermal conductivity", "of": {"temperature_K": 600}, "method": {"name": "the phonons' Boltzmann equation with three-phonon, four-phonon and isotope scattering but none by spins, and wave-like tunnelling between branches, on forces from r²SCAN+U", "program": "The DFT code, phono3py 4.13 and FourPhonon 1.3, with our own scripts for the force constants", "known_error": "In our tests near 300 K, some in PBEsol, crystals that were too anharmonic for this method or had imaginary modes came out at 0.3 to 4 times the measured value."}, "notes": ["The forces are those of the antiferromagnetic state that was calculated, at 0 K. Heat that the spins carry is left out, and so is their scattering of phonons. That scattering would lower the lattice's part, above all where the spins are disordered. In our test at 300 K, MnF₂, MnO and MnTe, and NiO and Fe₂O₃ with a U, came out at 0.7 to 1.4 times their measured conductivities, but Cr₂O₃ at 3.4 times.", "An element's sites are numbered in the order in which the structure lists them.", "Wavevectors q are in the reciprocal axes of the conventional cell.", "The remaining notes are on the crystal's structure and ground state.", "A real form can lie above another if it is made at high pressure or temperature. DFT can also misrank two forms, as r²SCAN puts rutile above anatase, and hcp Co above bcc.", "In our tests on oxides, the gap in r²SCAN with a U missed measured ones by 0.5 eV on average, and was about as often too wide as too narrow.", "r²SCAN+U can choose the wrong magnetic order, or give one to a crystal that really has none."], "caution": "Some of these results are doubtful; see the notes after them.", "values": {"conductivity_W_per_m_K": null}, "structure": {"cell": {"a": 6.136, "b": 7.672, "c": 11.484, "beta": 118.31}, "sites": [["Ba", "4e", 0.0251, 0.0065, 0.3032], ["Ba", "4e", 0.3213, 0.6536, 0.5782], ["Fe", "4e", 0.3414, 0.2218, 0.5836], ["O", "4e", 0.1294, 0.1871, 0.1324], ["O", "4e", 0.2429, 0.1639, 0.929], ["O", "4e", 0.3114, 0.5056, 0.1016], ["O", "4e", 0.3326, 0.7433, 0.3387]], "relaxed_in": "r²SCAN+U (U = 2.5 eV on Fe)", "starting_structure": "a measured one from the Crystallography Open Database"}, "ground_state": {"method": "r²SCAN+U", "program": "dft", "energy_above_hull_meV_per_atom": 34, "magnetic_order": "antiferromagnetic"}, "notes_on_the_results": {"notes": ["The conductivity isn't settled, since at 600 K the calculated widths of its phonons are on average 12.2% of their frequencies, and we trust this perturbation theory only up to 8%. Without four-phonon scattering, whose calculated rates are unsure once they are so high, the mean width would be 7.3%. The fitted force constants give no imaginary phonon.", "The solution itself came to 0.78 W/(m K), as a mean over directions. That and the figures below may be far off, and count as no values. In our tests, crystals that were too anharmonic mostly came out at 0.4 to 0.9 times their measured conductivities, but CuI at 4 times. The force constants were fitted to the forces in 36 randomly displaced supercells, with Born charges found by perturbation theory with PBEsol+U, on the crystal as relaxed in that, with a U of 3.5 eV on Fe.", "By direction, the solution came to 0.87 W/(m K) along a, 0.82 along b and 0.78 along c, and its principal values are 0.63, 0.82 and 0.90. The lowest lies 19° from the normal to a and b.", "The heat capacity is 2.31 MJ/(m³ K). In displacements as large as classical thermal motion's, the cubic forces are 26% of the harmonic ones. The strongest bonds set that figure, which says little of a loosely held atom. Over all the modes, most of which carry little heat, the phonons' widths are on average 12.2% of their frequencies, and would be 7.3% without four-phonon scattering. Four-phonon collisions make 31% of the scattering of those that carry the heat.", "Half of the heat is carried by phonons below 37 cm⁻¹, and nine tenths below 336, in a spectrum that reaches 722 and whose widest gap runs from 383 to 582. Half is carried by free paths of over 4.0 nm, in modes that hold 0.57% of the heat capacity. Half is carried by phonons that are faster than 2.0 km/s, and half by those that live longer than 1.8 ps. These medians follow whichever modes still carry the heat, so more scattering can raise them.", "By frequency, in steps of 100 cm⁻¹ from zero, the shares of the heat are 77, 6, 5, 6, 0 and 0%, with 5% above 600. By branch, counted from the lowest at each wavevector, the first 6 carry 20, 32, 11, 3, 3 and 1%, and the other 78 together 30%.", "These are the 8 modes with the largest shares of the heat on this mesh of 175 wavevectors, each with its number of equivalent wavevectors, its frequency, speed and lifetime, and their joint share: branch 2 at q = (1/7, 0, −1/5), ×2, 21 cm⁻¹, 2.5 km/s, 14 ps, 4.7%; branch 2 at q = (0, 0, 1/5), ×2, 15 cm⁻¹, 2.7 km/s, 14 ps, 4.5%; branch 2 at q = (0, 1/5, 0), ×2, 22 cm⁻¹, 2.4 km/s, 10 ps, 3.9%; branch 2 at q = (0, 1/5, 1/5), ×4, 26 cm⁻¹, 2.3 km/s, 6.3 ps, 3.3%; branch 3 at q = (0, 0, 1/5), ×2, 27 cm⁻¹, 3.9 km/s, 5.0 ps, 3.1%; branch 1 at q = (0, 1/5, 0), ×2, 20 cm⁻¹, 2.3 km/s, 8.5 ps, 2.9%; branch 3 at q = (1/7, 0, −1/5), ×2, 36 cm⁻¹, 4.0 km/s, 3.2 ps, 2.8%; branch 2 at q = (1/7, 0, 0), ×2, 22 cm⁻¹, 2.4 km/s, 9.2 ps, 2.8%. The modes nearest Γ also stand for the longer waves that the mesh misses, so their shares, and those of the lowest frequencies, depend on the mesh. The four-phonon rates are sampled at random, so the lifetime and share of a mode that is scattered mostly that way can be far off.", "It would be 23% higher without four-phonon scattering, the same with one isotope of each element, and the same by relaxation times, which treat every collision as resisting the flow. Tunnelling between modes gives 56% of it, or 0.44 W/(m K), which is left out of the shares of the heat above. Our own correction for the longest sound waves, which phono3py's mesh samples poorly, gives 8% of the conductivity. In grains of 100 nm, whose walls scatter every phonon, it is 0.75 W/(m K), or 96% as much. That includes 0.44 W/(m K) of tunnelling, which was calculated again with the walls' scattering added to the modes' widths. Of the heat in those grains, tunnelling aside, half is carried below 42 cm⁻¹ and nine tenths below 349, and the lowest three branches carry 59%. With tunnelling, the conductivity within such a grain is 0.83 W/(m K) along a, 0.79 along b and 0.73 along c. Tunnelling isn't calculated again for the mean values without four-phonon scattering and with one isotope of each element, but is held at 0.44 W/(m K).", "By the fitted force constants, the lowest optical mode at Γ is 56 cm⁻¹, with 80% of its kinetic energy on Ba (76% on Ba2) and 14% on O; and the lowest mode of the waves that double the cell, at q = (1/2, 0, 0), is 23 cm⁻¹, with 69% of its kinetic energy on Ba (46% on Ba1 and 23% on Ba2) and 30% on O (16% on O3). Under 40 cm⁻¹ the fit can be off by tens of cm⁻¹, and can hide a weak instability. A mode can be low because its atoms are heavy, so these shares needn't show which atom is held most loosely.", "At 600 K its phonons are strongly damped. Heat then also shifts their frequencies, which is left out, and can change the value by a third or more.", "A separate calculation of its harmonic spectrum, by frozen waves, found no imaginary mode at its own wavevectors.", "The remaining notes are on the crystal's structure and ground state.", "The crystal lies 34 meV per atom above another structure of this formula, one from our own calculations in space group Cmce."]}, "run_times": {"this_property": ["Drawing of randomly displaced supercells: 4 s on 4 vCPUs (AMD EPYC).", "r²SCAN+U single point, 7 runs (spin-polarised): from 4.1 min (168 atoms, 4 k-points) to 18 min (280 atoms, 2×2×2 k-mesh) on 16 vCPUs (AMD EPYC), summing to 55 min.", "r²SCAN+U single point (280 atoms, 2×2×2 k-mesh, spin-polarised): 14 min on 32 vCPUs (AMD EPYC).", "r²SCAN+U single point, 32 runs (spin-polarised): from 2.0 min (168 atoms, 4 k-points) to 14 min (280 atoms, 4 k-points) on 16 vCPUs (AMD EPYC), summing to 2.9 h.", "PBEsol+U single point, 3 runs (56 atoms, spin-polarised): from 22 s (12 k-points) to 37 s (48 k-points) on 16 vCPUs (AMD EPYC), summing to 88 s.", "PBEsol+U search for the lowest filling of the orbitals (56 atoms, 4 k-points, spin-polarised, light settings): 38 s on 4 vCPUs (AMD EPYC).", "PBEsol+U relaxation (56 atoms, 12 k-points, spin-polarised, 8 steps): 54 s on 16 vCPUs (AMD EPYC).", "PBEsol+U single point with band energies, 2 runs (56 atoms, 48 k-points, spin-polarised): 58 s (bands at 17 k-points) and 81 s (bands at 44 k-points) on 16 vCPUs (AMD EPYC).", "PBEsol+U DFPT permittivity and Born charges with their ground state (56 atoms, 24 k-points, 96-point k-mesh for the field's response in a reduced basis, spin-polarised): 29 min on 32 vCPUs (AMD EPYC).", "phono3py and FourPhonon, phonon Boltzmann transport with three-phonon scattering and randomly sampled four-phonon processes, after a fit of force constants to given forces (28 atoms, 175 three-phonon q-points): 9.7 min on 16 vCPUs (AMD EPYC).", "Together these used 88 vCPU-hours."]}}